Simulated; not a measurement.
{"formula": "NaMgBr2Cl", "space_group": "Cmcm", "property": "relaxed structure and formation energy", "method": {"name": "r²SCAN", "program": "dft", "known_error": "On oxides and halides in our tests, it missed measured formation enthalpies by 0.07 eV per atom and volumes by 1% on average. Its competing phases and elements may have used any of our builds. Put on one zero, their energies agreed within 0.13 meV per atom in nine of ten, but about one magnetic run in fifty ended in another state."}, "notes": ["A learned potential took the relaxation's first steps, and DFT finished it. No distortion of lower symmetry was looked for, except any that an order of spins or orbitals brings, so the crystal may be unstable against one.", "The hull is built from a list of measured and predicted phases of these elements, in the same method. Most of those were relaxed by a learned potential and then loosely by DFT, which in a few left the potential's cell as it was.", "The formation energy is relative to bcc Na, hcp Mg, solid Br₂ and Cl₂ molecules.", "Our list of phases has no other structure of this formula, so none was compared.", "The gap of a halide in r²SCAN is typically 25 to 35% too narrow, by our tests."], "structure": {"cell": {"a": 3.889, "b": 13.05, "c": 9.519}, "sites": [["Na", "4c", 0, 0.2748, 0.25], ["Mg", "4a", 0, 0, 0], ["Br", "8f", 0, 0.3653, 0.557], ["Cl", "4c", 0, 0.9304, 0.25]], "relaxed_in": "r²SCAN", "before_relaxation": {"source": "a calculated one from the Alexandria database", "space_group": "Cmcm", "cell": {"a": 3.927, "b": 13.24, "c": 9.609}, "sites": [["Na", "4c", 0, 0.2772, 0.25], ["Mg", "4a", 0, 0, 0], ["Br", "8f", 0, 0.3663, 0.5564], ["Cl", "4c", 0, 0.9306, 0.25]]}}, "values": {"formation_energy_eV_per_atom": -1.851, "energy_above_hull_meV_per_atom": 36, "cohesive_energy_eV_per_atom": 3.2, "band_gap_eV": 4.72, "gap_is_direct": true, "least_direct_gap_eV": 4.72, "density_g_per_cm3": 3.33, "volume_Å3_per_atom": 24.16, "magnetic_order": "none", "dimensions_of_bonding": 3, "is_polar": false, "nearest_neighbours_Å": {"Mg–Cl": 2.55, "Mg–Br": 2.68, "Na–Cl": 2.81}, "neighbours": {"Na": "2 Cl at 2.81 Å (88° apart) and 6 Br (2 at 3.15 and 4 at 3.24 Å)", "Mg": "2 Cl at 2.55 Å and 4 Br at 2.68 Å [MgCl₂Br₄ octahedron, angles 87 to 93°]", "Br": "2 Mg at 2.68 Å (93° apart) and 3 Na (1 at 3.15 and 2 at 3.24 Å)", "Cl": "2 Mg at 2.55 Å (138° apart) and 2 Na at 2.81 Å"}, "shortest_distances_of_other_pairs_Å": {"Na–Na": 3.89, "Mg–Mg": 3.89}, "lowest_mixture_of_other_formulas": [{"formula": "NaBr", "space_group": "Fm-3m", "share_of_atoms": 0.4, "formation_energy_eV_per_atom": -1.807, "structure_is_from": "the Materials Project"}, {"formula": "MgBr2", "space_group": "P-3m1", "share_of_atoms": 0.3, "formation_energy_eV_per_atom": -1.716, "structure_is_from": "the Materials Project"}, {"formula": "MgCl2", "space_group": "R-3m", "share_of_atoms": 0.3, "formation_energy_eV_per_atom": -2.164, "structure_is_from": "the Materials Project"}], "energy_above_that_mixture_meV_per_atom": 36}, "notes_on_the_results": {"notes": ["Through its 6 Br and 2 Cl, Na shares faces with 2 Na, edges with 4 Na and 6 Mg, and corners with 4 Mg. Through its 4 Br and 2 Cl, Mg shares edges with 6 Na and 2 Mg, and corners with 4 Na and 2 Mg (Mg–Cl–Mg 138°).", "No moments survive from a start with parallel spins.", "The band gap is direct, at Γ. The valence bands are as high at a point near k = (0.12, 0, 0), to within 0.01 eV. Here k is in the reciprocal axes of the conventional cell."]}, "run_times": {"relaxation_and_ground_state": ["The learned potential PET-MAD, first guess at the structure, which DFT may not use (10 atoms): 17 s on 4 vCPUs (Intel Xeon).", "r²SCAN single point, 2 runs (10 atoms): 16 s (160 k-points) and 19 s (48 k-points, spin-polarised) on 4 vCPUs (Intel Xeon).", "r²SCAN relaxation (10 atoms, 48 k-points, 4 steps): 15 s on 4 vCPUs (Intel Xeon).", "r²SCAN single point with band energies, 3 runs (10 atoms, 48 k-points): from 6 s (bands at 12 k-points) to 15 s (bands at 82 k-points) on 4 vCPUs (Intel Xeon), summing to 30 s.", "Together these used 6.5 vCPU-minutes."]}}